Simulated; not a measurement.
{"material": "amorphous Y₀.₇Al₀.₃O₁.₅ on GaN", "family": "amorphous insulators on GaN and silicon carbide", "design": {"channel": "GaN", "host": "Y", "guest": "Al", "share": 0.3, "nitrogen": 0}, "what": "one periodic stack of amorphous Y₀.₇Al₀.₃O₁.₅ and GaN(0001), with two interfaces", "formula": "Al13Ga120Y31H18N120O75", "method": "Quenched from the melt with the learned potential PET-MAD, and partly relaxed in r²SCAN with the channel's inner planes held. The barriers use this stack's line-up, HSE06 edges for the channel, and dielectric-dependent PBE0 edges for the vibrating glass. The channel is two mirrored halves, whose backs are capped with hydrogen and face each other across a gap.", "check_against_measurements": {"summary": "Barriers for holes were compared with 18 photoemission values from three groups, mostly of simple oxides on GaN. A change of insulator within one group's values was 0.63 eV off, against 1.03 eV for predicting no change, but among the metal oxides alone it was hardly better than predicting no change. Barriers for electrons failed the same check (1.6 eV off, no better than no change), and oxynitrides, the interface's own dipole and the other properties are unchecked.", "properties": {"barrier for holes": {"bar": "missed, with an error in a change of 0.63 eV, where 0.5 was allowed and predicting no change gives 1.03", "least_change_taken_as_resolved": "0.65 eV"}}, "failed": {"barrier for electrons": "an error in a change of 1.63 eV, against a bar of 0.50 and 1.60 for predicting no change"}}, "known_limit": "Against 12 measured cases on GaN and SiC, ten of this method's conduction edges were within about 0.8 eV, as often high as low. MgO's was about 3 eV too low, and that of an oxide of Al and Ti 1.5 eV too high. So a change in the barrier for electrons between insulators was no better than predicting none.", "caveats": ["By our own rule, a cell is partly crystallised if its cations' strongest Bragg peak is over half a perfect crystal's. Glassy ones have 0.15 to 0.4 of it, and some lie between.", "The hybrid's gaps of these glasses can miss those of real films by about 2 eV either way. Silica's is 9.9 eV against a measured 8.9 (Afanas'ev and Stesmans, 2000), and MgO's barriers on GaN are 2.3 eV for holes and 0.1 for electrons, against a measured 1.2 and 2.8 (Supardan and colleagues, 2019)."], "quench_ps": 13.8, "partly_crystallised": false, "strongest_bragg_peak_of_the_cations": 0.319, "barriers_ev": {"electrons": 1.649, "holes": 1.071}, "r2scan_gap_at_one_k_point_ev": 2.155, "largest_force_left_ev_angstrom": 0.049, "structure_from_learned_potential": {"lattice_angstrom": [[9.567, 5.524, 0.0], [-9.567, 5.524, 0.0], [0.0, 0.0, 46.281]], "sites_fractional": [["Ga", 0.9979, 0.4974, 0.6074], ["Ga", 0.1676, 0.8283, 0.6033], ["Ga", 0.0018, 0.9953, 0.6082], ["Ga", 0.1682, 0.33, 0.6083], ["Ga", 0.3335, 0.6611, 0.6037], ["Ga", 0.3353, 0.1646, 0.602], ["Ga", 0.5056, 0.502, 0.6034], ["Ga", 0.6684, 0.8298, 0.6096], ["Ga", 0.504, 0.9937, 0.6054], ["Ga", 0.6638, 0.3224, 0.607], ["Ga", 0.8336, 0.6644, 0.6059], ["Ga", 0.8386, 0.1638, 0.609], ["N", 0.1641, 0.6601, 0.5916], ["N", 0.3382, 0.9963, 0.5911], ["N", 0.1649, 0.1632, 0.5927], ["N", 0.3327, 0.4925, 0.5916], ["N", 0.5038, 0.8289, 0.5925], ["N", 0.5044, 0.332, 0.5913], ["N", 0.6718, 0.6704, 0.5918], ["N", 0.8348, 0.9961, 0.5943], ["N", 0.6707, 0.1601, 0.5928], ["N", 0.8304, 0.4945, 0.5932], ["N", 0.0005, 0.8306, 0.5922], ["N", 0.0019, 0.3318, 0.594], ["Ga", 0.1657, 0.6651, 0.5497], ["Ga", 0.3345, 0.9993, 0.5493], ["Ga", 0.1651, 0.1663, 0.5503], ["Ga", 0.3325, 0.498, 0.5498], ["Ga", 0.5016, 0.8331, 0.5502], ["Ga", 0.5017, 0.3337, 0.5495], ["Ga", 0.668, 0.6686, 0.55], ["Ga", 0.8331, 0.9993, 0.5515], ["Ga", 0.6678, 0.166, 0.5505], ["Ga", 0.833, 0.4993, 0.5507], ["Ga", 0.9995, 0.8335, 0.5501], ["Ga", 0.0002, 0.333, 0.5512], ["N", 0.0, 0.5, 0.5363], ["N", 0.1667, 0.8333, 0.5363], ["N", 0.0, 0.0, 0.5363], ["N", 0.1667, 0.3333, 0.5363], ["N", 0.3333, 0.6667, 0.5363], ["N", 0.3333, 0.1667, 0.5363], ["N", 0.5, 0.5, 0.5363], ["N", 0.6667, 0.8333, 0.5363], ["N", 0.5, 0.0, 0.5363], ["N", 0.6667, 0.3333, 0.5363], ["N", 0.8333, 0.6667, 0.5363], ["N", 0.8333, 0.1667, 0.5363], ["Ga", 0.0, 0.5, 0.494], ["Ga", 0.1667, 0.8333, 0.494], ["Ga", 0.0, 0.0, 0.494], ["Ga", 0.1667, 0.3333, 0.494], ["Ga", 0.3333, 0.6667, 0.494], ["Ga", 0.3333, 0.1667, 0.494], ["Ga", 0.5, 0.5, 0.494], ["Ga", 0.6667, 0.8333, 0.494], ["Ga", 0.5, 0.0, 0.494], ["Ga", 0.6667, 0.3333, 0.494], ["Ga", 0.8333, 0.6667, 0.494], ["Ga", 0.8333, 0.1667, 0.494], ["N", 0.1667, 0.6667, 0.4802], ["N", 0.3333, 1.0, 0.4802], ["N", 0.1667, 0.1667, 0.4802], ["N", 0.3333, 0.5, 0.4802], ["N", 0.5, 0.8333, 0.4802], ["N", 0.5, 0.3333, 0.4802], ["N", 0.6667, 0.6667, 0.4802], ["N", 0.8333, 1.0, 0.4802], ["N", 0.6667, 0.1667, 0.4802], ["N", 0.8333, 0.5, 0.4802], ["N", 0.0, 0.8333, 0.4802], ["N", 1.0, 0.3333, 0.4802], ["Ga", 0.1667, 0.6667, 0.4379], ["Ga", 0.3333, 1.0, 0.4379], ["Ga", 0.1667, 0.1667, 0.4379], ["Ga", 0.3333, 0.5, 0.4379], ["Ga", 0.5, 0.8333, 0.4379], ["Ga", 0.5, 0.3333, 0.4379], ["Ga", 0.6667, 0.6667, 0.4379], ["Ga", 0.8333, 1.0, 0.4379], ["Ga", 0.6667, 0.1667, 0.4379], ["Ga", 0.8333, 0.5, 0.4379], ["Ga", 0.0, 0.8333, 0.4379], ["Ga", 1.0, 0.3333, 0.4379], ["N", 0.0, 0.5, 0.4241], ["N", 0.1667, 0.8333, 0.4241], ["N", 0.0, 0.0, 0.4241], ["N", 0.1667, 0.3333, 0.4241], ["N", 0.3333, 0.6667, 0.4241], ["N", 0.3333, 0.1667, 0.4241], ["N", 0.5, 0.5, 0.4241], ["N", 0.6667, 0.8333, 0.4241], ["N", 0.5, 0.0, 0.4241], ["N", 0.6667, 0.3333, 0.4241], ["N", 0.8333, 0.6667, 0.4241], ["N", 0.8333, 0.1667, 0.4241], ["Ga", 0.0, 0.5, 0.3818], ["Ga", 0.1667, 0.8333, 0.3818], ["Ga", 0.0, 0.0, 0.3818], ["Ga", 0.1667, 0.3333, 0.3818], ["Ga", 0.3333, 0.6667, 0.3818], ["Ga", 0.3333, 0.1667, 0.3818], ["Ga", 0.5, 0.5, 0.3818], ["Ga", 0.6667, 0.8333, 0.3818], ["Ga", 0.5, 0.0, 0.3818], ["Ga", 0.6667, 0.3333, 0.3818], ["Ga", 0.8333, 0.6667, 0.3818], ["Ga", 0.8333, 0.1667, 0.3818], ["N", 0.1667, 0.6667, 0.3679], ["N", 0.3333, 1.0, 0.3679], ["N", 0.1667, 0.1667, 0.3679], ["N", 0.3333, 0.5, 0.3679], ["N", 0.5, 0.8333, 0.3679], ["N", 0.5, 0.3333, 0.3679], ["N", 0.6667, 0.6667, 0.3679], ["N", 0.8333, 1.0, 0.3679], ["N", 0.6667, 0.1667, 0.3679], ["N", 0.8333, 0.5, 0.3679], ["N", 0.0, 0.8333, 0.3679], ["N", 1.0, 0.3333, 0.3679], ["H", 0.3333, 1.0, 0.3459], ["H", 0.1667, 0.1667, 0.3459], ["H", 0.3333, 0.5, 0.3459], ["H", 0.5, 0.8333, 0.3459], ["H", 0.6667, 0.6667, 0.3459], ["H", 0.6667, 0.1667, 0.3459], ["H", 0.8333, 0.5, 0.3459], ["H", 0.0, 0.8333, 0.3459], ["H", 1.0, 0.3333, 0.3459], ["Ga", 0.9984, 0.5099, 0.9999], ["Ga", 0.1719, 0.8389, 0.0015], ["Ga", 0.0047, 0.0046, 0.9995], ["Ga", 0.1712, 0.333, 0.9997], ["Ga", 0.3378, 0.6706, 0.0002], ["Ga", 0.3346, 0.1679, 0.9987], ["Ga", 0.503, 0.5008, 0.0082], ["Ga", 0.6697, 0.8393, 0.9985], ["Ga", 0.5061, 0.006, 0.9982], ["Ga", 0.6712, 0.3376, 0.9993], ["Ga", 0.8397, 0.6766, 0.0029], ["Ga", 0.8433, 0.1778, 0.9982], ["N", 0.1703, 0.6703, 0.014], ["N", 0.3405, 0.0063, 0.0136], ["N", 0.1701, 0.1687, 0.0141], ["N", 0.3353, 0.5011, 0.0142], ["N", 0.5037, 0.8387, 0.0136], ["N", 0.5012, 0.3327, 0.0141], ["N", 0.6676, 0.6716, 0.0143], ["N", 0.8378, 0.0053, 0.0125], ["N", 0.6732, 0.1719, 0.013], ["N", 0.832, 0.5052, 0.0149], ["N", 0.0065, 0.8418, 0.0155], ["N", 0.0087, 0.344, 0.0131], ["Ga", 0.1667, 0.6668, 0.0561], ["Ga", 0.335, 0.001, 0.0558], ["Ga", 0.1671, 0.1665, 0.056], ["Ga", 0.3313, 0.4999, 0.057], ["Ga", 0.5007, 0.8348, 0.0556], ["Ga", 0.5001, 0.3307, 0.0569], ["Ga", 0.6684, 0.6694, 0.0572], ["Ga", 0.8343, 0.0012, 0.0552], ["Ga", 0.6676, 0.1667, 0.0553], ["Ga", 0.8332, 0.4999, 0.0565], ["Ga", 0.0018, 0.8355, 0.0569], ["Ga", 0.0007, 0.3345, 0.0555], ["N", 0.0, 0.5, 0.0699], ["N", 0.1667, 0.8333, 0.0699], ["N", 0.0, 0.0, 0.0699], ["N", 0.1667, 0.3333, 0.0699], ["N", 0.3333, 0.6667, 0.0699], ["N", 0.3333, 0.1667, 0.0699], ["N", 0.5, 0.5, 0.0699], ["N", 0.6667, 0.8333, 0.0699], ["N", 0.5, 0.0, 0.0699], ["N", 0.6667, 0.3333, 0.0699], ["N", 0.8333, 0.6667, 0.0699], ["N", 0.8333, 0.1667, 0.0699], ["Ga", 0.0, 0.5, 0.1122], ["Ga", 0.1667, 0.8333, 0.1122], ["Ga", 0.0, 0.0, 0.1122], ["Ga", 0.1667, 0.3333, 0.1122], ["Ga", 0.3333, 0.6667, 0.1122], ["Ga", 0.3333, 0.1667, 0.1122], ["Ga", 0.5, 0.5, 0.1122], ["Ga", 0.6667, 0.8333, 0.1122], ["Ga", 0.5, 0.0, 0.1122], ["Ga", 0.6667, 0.3333, 0.1122], ["Ga", 0.8333, 0.6667, 0.1122], ["Ga", 0.8333, 0.1667, 0.1122], ["N", 0.1667, 0.6667, 0.1261], ["N", 0.3333, 1.0, 0.1261], ["N", 0.1667, 0.1667, 0.1261], ["N", 0.3333, 0.5, 0.1261], ["N", 0.5, 0.8333, 0.1261], ["N", 0.5, 0.3333, 0.1261], ["N", 0.6667, 0.6667, 0.1261], ["N", 0.8333, 1.0, 0.1261], ["N", 0.6667, 0.1667, 0.1261], ["N", 0.8333, 0.5, 0.1261], ["N", 0.0, 0.8333, 0.1261], ["N", 1.0, 0.3333, 0.1261], ["Ga", 0.1667, 0.6667, 0.1684], ["Ga", 0.3333, 1.0, 0.1684], ["Ga", 0.1667, 0.1667, 0.1684], ["Ga", 0.3333, 0.5, 0.1684], ["Ga", 0.5, 0.8333, 0.1684], ["Ga", 0.5, 0.3333, 0.1684], ["Ga", 0.6667, 0.6667, 0.1684], ["Ga", 0.8333, 1.0, 0.1684], ["Ga", 0.6667, 0.1667, 0.1684], ["Ga", 0.8333, 0.5, 0.1684], ["Ga", 0.0, 0.8333, 0.1684], ["Ga", 1.0, 0.3333, 0.1684], ["N", 0.0, 0.5, 0.1822], ["N", 0.1667, 0.8333, 0.1822], ["N", 0.0, 0.0, 0.1822], ["N", 0.1667, 0.3333, 0.1822], ["N", 0.3333, 0.6667, 0.1822], ["N", 0.3333, 0.1667, 0.1822], ["N", 0.5, 0.5, 0.1822], ["N", 0.6667, 0.8333, 0.1822], ["N", 0.5, 0.0, 0.1822], ["N", 0.6667, 0.3333, 0.1822], ["N", 0.8333, 0.6667, 0.1822], ["N", 0.8333, 0.1667, 0.1822], ["Ga", 0.0, 0.5, 0.2245], ["Ga", 0.1667, 0.8333, 0.2245], ["Ga", 0.0, 0.0, 0.2245], ["Ga", 0.1667, 0.3333, 0.2245], ["Ga", 0.3333, 0.6667, 0.2245], ["Ga", 0.3333, 0.1667, 0.2245], ["Ga", 0.5, 0.5, 0.2245], ["Ga", 0.6667, 0.8333, 0.2245], ["Ga", 0.5, 0.0, 0.2245], ["Ga", 0.6667, 0.3333, 0.2245], ["Ga", 0.8333, 0.6667, 0.2245], ["Ga", 0.8333, 0.1667, 0.2245], ["N", 0.1667, 0.6667, 0.2383], ["N", 0.3333, 1.0, 0.2383], ["N", 0.1667, 0.1667, 0.2383], ["N", 0.3333, 0.5, 0.2383], ["N", 0.5, 0.8333, 0.2383], ["N", 0.5, 0.3333, 0.2383], ["N", 0.6667, 0.6667, 0.2383], ["N", 0.8333, 1.0, 0.2383], ["N", 0.6667, 0.1667, 0.2383], ["N", 0.8333, 0.5, 0.2383], ["N", 0.0, 0.8333, 0.2383], ["N", 1.0, 0.3333, 0.2383], ["H", 0.3333, 1.0, 0.2603], ["H", 0.1667, 0.1667, 0.2603], ["H", 0.3333, 0.5, 0.2603], ["H", 0.5, 0.8333, 0.2603], ["H", 0.6667, 0.6667, 0.2603], ["H", 0.6667, 0.1667, 0.2603], ["H", 0.8333, 0.5, 0.2603], ["H", 0.0, 0.8333, 0.2603], ["H", 1.0, 0.3333, 0.2603], ["O", 0.2673, 0.9225, 0.7899], ["Y", 0.384, 0.337, 0.6669], ["Y", 0.5935, 0.4961, 0.8736], ["Y", 0.8115, 0.3302, 0.8693], ["Y", 0.4657, 0.7672, 0.6761], ["O", 0.5637, 0.0129, 0.7816], ["O", 0.4625, 0.2093, 0.804], ["O", 0.9277, 0.2728, 0.8395], ["Y", 0.2626, 0.0698, 0.8701], ["O", 0.1765, 0.6486, 0.7792], ["O", 0.1715, 0.3243, 0.6493], ["Y", 0.8553, 0.7846, 0.7399], ["O", 0.8577, 0.7196, 0.9645], ["O", 0.5165, 0.8447, 0.9099], ["Y", 0.6714, 0.9616, 0.7472], ["Al", 0.1523, 0.7834, 0.7671], ["Y", 0.9271, 0.7102, 0.8694], ["O", 0.5807, 0.4314, 0.6943], ["O", 0.8429, 0.1504, 0.7691], ["Y", 0.3091, 0.8162, 0.9325], ["O", 0.7534, 0.3139, 0.7059], ["O", 0.1634, 0.8426, 0.962], ["O", 0.8733, 0.202, 0.9592], ["O", 0.0624, 0.605, 0.8575], ["O", 0.8563, 0.6616, 0.7018], ["Al", 0.3381, 0.0026, 0.6535], ["O", 0.5109, 0.9408, 0.7097], ["O", 0.9721, 0.518, 0.9608], ["O", 0.4909, 0.5269, 0.8344], ["O", 0.227, 0.2399, 0.7032], ["O", 0.3567, 0.9972, 0.9057], ["Y", 0.8047, 0.5464, 0.7954], ["O", 0.1066, 0.3944, 0.7155], ["Y", 0.217, 0.0734, 0.7307], ["O", 0.5081, 0.0144, 0.9582], ["O", 0.9821, 0.7503, 0.7746], ["O", 0.78, 0.874, 0.7764], ["O", 0.9952, 0.362, 0.8958], ["Y", 0.7915, 0.5408, 0.936], ["O", 0.8182, 0.1028, 0.7094], ["Y", 0.5128, 0.6732, 0.9322], ["O", 0.3432, 0.6572, 0.9611], ["Y", 0.6779, 0.1273, 0.6766], ["Al", 0.3277, 0.5157, 0.8348], ["Al", 0.5325, 0.6016, 0.7469], ["O", 0.7947, 0.4007, 0.763], ["O", 0.8384, 0.6673, 0.6464], ["O", 0.6579, 0.3494, 0.9603], ["O", 0.2541, 0.4441, 0.8001], ["Y", 0.0082, 0.9403, 0.808], ["O", 0.0381, 0.0102, 0.9586], ["O", 0.6382, 0.8944, 0.8435], ["Y", 0.7749, 0.1026, 0.8134], ["Y", 0.7231, 0.0344, 0.9318], ["O", 0.477, 0.6903, 0.7707], ["O", 0.6526, 0.8166, 0.6503], ["O", 0.3308, 0.1782, 0.9588], ["Al", 0.3276, 0.882, 0.7096], ["O", 0.3494, 0.1569, 0.6416], ["O", 0.9892, 0.7712, 0.9133], ["O", 0.6621, 0.5679, 0.7628], ["O", 0.3594, 0.6837, 0.8238], ["Y", 0.2974, 0.2707, 0.7955], ["Y", 0.9968, 0.1312, 0.6796], ["Al", 0.7764, 0.9065, 0.866], ["Y", 0.902, 0.3072, 0.7385], ["O", 0.1916, 0.1727, 0.8355], ["O", 0.637, 0.7357, 0.7206], ["O", 0.2588, 0.7196, 0.6934], ["O", 0.4851, 0.9806, 0.6473], ["O", 0.9896, 0.5023, 0.648], ["O", 0.1776, 0.3149, 0.9595], ["Y", 0.6317, 0.7371, 0.812], ["Y", 0.6146, 0.3584, 0.7359], ["O", 0.7878, 0.4992, 0.8905], ["O", 0.8345, 0.0363, 0.8924], ["O", 0.3853, 0.4277, 0.7471], ["O", 0.0045, 0.9867, 0.6485], ["O", 0.6479, 0.1603, 0.8418], ["Y", 0.0452, 0.206, 0.8663], ["Y", 0.8019, 0.4683, 0.6712], ["O", 0.1731, 0.1602, 0.9044], ["O", 0.4782, 0.261, 0.8683], ["O", 0.8184, 0.7184, 0.8222], ["O", 0.0953, 0.8795, 0.8451], ["Al", 0.4389, 0.066, 0.7813], ["O", 0.3273, 0.6486, 0.6425], ["Y", 0.6663, 0.6495, 0.676], ["O", 0.8488, 0.1572, 0.6492], ["Al", 0.2707, 0.4042, 0.7184], ["O", 0.3699, 0.9676, 0.8481], ["O", 0.3038, 0.0071, 0.6901], ["O", 0.6645, 0.2915, 0.6464], ["Al", 0.18, 0.1692, 0.9423], ["O", 0.7079, 0.4235, 0.835], ["Al", 0.1302, 0.5226, 0.8795], ["Y", 0.0254, 0.83, 0.6733], ["O", 0.5742, 0.5185, 0.9208], ["O", 0.1411, 0.0945, 0.7727], ["O", 0.0018, 0.9553, 0.7095], ["Al", 0.3102, 0.6155, 0.7871], ["O", 0.6667, 0.8382, 0.9591], ["O", 0.1978, 0.8579, 0.7339], ["O", 0.9028, 0.0063, 0.8384], ["O", 0.2261, 0.449, 0.8648], ["Al", 0.016, 0.8445, 0.9472], ["Y", 0.0654, 0.4145, 0.9398], ["Y", 0.5337, 0.9854, 0.8734], ["O", 0.2087, 0.6102, 0.9112], ["Al", 0.5591, 0.252, 0.8356], ["O", 0.1863, 0.8516, 0.6427], ["Y", 0.1645, 0.5133, 0.6713], ["Y", 0.5039, 0.1828, 0.9309], ["O", 0.5274, 0.5114, 0.6424], ["Y", 0.2254, 0.7843, 0.8289], ["O", 0.3776, 0.5344, 0.6928], ["O", 0.7356, 0.7378, 0.8764], ["O", 0.6648, 0.1683, 0.904], ["O", 0.4354, 0.1526, 0.7484]]}, "structure_after_r2scan": {"lattice_angstrom": [[9.567, 5.524, 0.0], [-9.567, 5.524, 0.0], [0.0, 0.0, 46.281]], "sites_fractional": [["Ga", 0.9942, 0.4971, 0.6073], ["Ga", 0.1635, 0.8279, 0.6033], ["Ga", 0.9981, 0.9952, 0.6083], ["Ga", 0.1643, 0.3295, 0.6082], ["Ga", 0.3299, 0.6606, 0.6039], ["Ga", 0.3323, 0.1646, 0.6021], ["Ga", 0.5016, 0.5012, 0.6037], ["Ga", 0.6642, 0.8293, 0.6097], ["Ga", 0.4994, 0.9933, 0.6057], ["Ga", 0.6608, 0.3225, 0.6071], ["Ga", 0.8297, 0.6637, 0.6062], ["Ga", 0.8344, 0.1631, 0.6091], ["N", 0.1611, 0.6602, 0.5916], ["N", 0.3345, 0.996, 0.5911], ["N", 0.1619, 0.1628, 0.5927], ["N", 0.3295, 0.4925, 0.5916], ["N", 0.5001, 0.8288, 0.5926], ["N", 0.5014, 0.3318, 0.5914], ["N", 0.668, 0.6697, 0.592], ["N", 0.8312, 0.9955, 0.5943], ["N", 0.6669, 0.1595, 0.593], ["N", 0.8272, 0.4944, 0.5931], ["N", 0.9966, 0.8302, 0.5922], ["N", 0.9982, 0.3312, 0.5939], ["Ga", 0.1654, 0.6651, 0.5498], ["Ga", 0.3342, 0.9993, 0.5494], ["Ga", 0.1647, 0.1664, 0.5504], ["Ga", 0.3321, 0.498, 0.5499], ["Ga", 0.5012, 0.8332, 0.5504], ["Ga", 0.5015, 0.3339, 0.5497], ["Ga", 0.6676, 0.6685, 0.5502], ["Ga", 0.8326, 0.9992, 0.5516], ["Ga", 0.6674, 0.1659, 0.5507], ["Ga", 0.8326, 0.4993, 0.5507], ["Ga", 0.9988, 0.8334, 0.5502], ["Ga", 0.9997, 0.3329, 0.5512], ["N", 0.0, 0.5, 0.5363], ["N", 0.1667, 0.8333, 0.5363], ["N", 0.0, 0.0, 0.5363], ["N", 0.1667, 0.3333, 0.5363], ["N", 0.3333, 0.6667, 0.5363], ["N", 0.3333, 0.1667, 0.5363], ["N", 0.5, 0.5, 0.5363], ["N", 0.6667, 0.8333, 0.5363], ["N", 0.5, 0.0, 0.5363], ["N", 0.6667, 0.3333, 0.5363], ["N", 0.8333, 0.6667, 0.5363], ["N", 0.8333, 0.1667, 0.5363], ["Ga", 0.0, 0.5, 0.494], ["Ga", 0.1667, 0.8333, 0.494], ["Ga", 0.0, 0.0, 0.494], ["Ga", 0.1667, 0.3333, 0.494], ["Ga", 0.3333, 0.6667, 0.494], ["Ga", 0.3333, 0.1667, 0.494], ["Ga", 0.5, 0.5, 0.494], ["Ga", 0.6667, 0.8333, 0.494], ["Ga", 0.5, 0.0, 0.494], ["Ga", 0.6667, 0.3333, 0.494], ["Ga", 0.8333, 0.6667, 0.494], ["Ga", 0.8333, 0.1667, 0.494], ["N", 0.1667, 0.6667, 0.4802], ["N", 0.3333, 1.0, 0.4802], ["N", 0.1667, 0.1667, 0.4802], ["N", 0.3333, 0.5, 0.4802], ["N", 0.5, 0.8333, 0.4802], ["N", 0.5, 0.3333, 0.4802], ["N", 0.6667, 0.6667, 0.4802], ["N", 0.8333, 1.0, 0.4802], ["N", 0.6667, 0.1667, 0.4802], ["N", 0.8333, 0.5, 0.4802], ["N", 0.0, 0.8333, 0.4802], ["N", 1.0, 0.3333, 0.4802], ["Ga", 0.1667, 0.6667, 0.4379], ["Ga", 0.3333, 1.0, 0.4379], ["Ga", 0.1667, 0.1667, 0.4379], ["Ga", 0.3333, 0.5, 0.4379], ["Ga", 0.5, 0.8333, 0.4379], ["Ga", 0.5, 0.3333, 0.4379], ["Ga", 0.6667, 0.6667, 0.4379], ["Ga", 0.8333, 1.0, 0.4379], ["Ga", 0.6667, 0.1667, 0.4379], ["Ga", 0.8333, 0.5, 0.4379], ["Ga", 0.0, 0.8333, 0.4379], ["Ga", 1.0, 0.3333, 0.4379], ["N", 0.0, 0.5, 0.4241], ["N", 0.1667, 0.8333, 0.4241], ["N", 0.0, 0.0, 0.4241], ["N", 0.1667, 0.3333, 0.4241], ["N", 0.3333, 0.6667, 0.4241], ["N", 0.3333, 0.1667, 0.4241], ["N", 0.5, 0.5, 0.4241], ["N", 0.6667, 0.8333, 0.4241], ["N", 0.5, 0.0, 0.4241], ["N", 0.6667, 0.3333, 0.4241], ["N", 0.8333, 0.6667, 0.4241], ["N", 0.8333, 0.1667, 0.4241], ["Ga", 0.0, 0.5, 0.3818], ["Ga", 0.1667, 0.8333, 0.3818], ["Ga", 0.0, 0.0, 0.3818], ["Ga", 0.1667, 0.3333, 0.3818], ["Ga", 0.3333, 0.6667, 0.3818], ["Ga", 0.3333, 0.1667, 0.3818], ["Ga", 0.5, 0.5, 0.3818], ["Ga", 0.6667, 0.8333, 0.3818], ["Ga", 0.5, 0.0, 0.3818], ["Ga", 0.6667, 0.3333, 0.3818], ["Ga", 0.8333, 0.6667, 0.3818], ["Ga", 0.8333, 0.1667, 0.3818], ["N", 0.1667, 0.6667, 0.3679], ["N", 0.3333, 1.0, 0.3679], ["N", 0.1667, 0.1667, 0.3679], ["N", 0.3333, 0.5, 0.3679], ["N", 0.5, 0.8333, 0.3679], ["N", 0.5, 0.3333, 0.3679], ["N", 0.6667, 0.6667, 0.3679], ["N", 0.8333, 1.0, 0.3679], ["N", 0.6667, 0.1667, 0.3679], ["N", 0.8333, 0.5, 0.3679], ["N", 0.0, 0.8333, 0.3679], ["N", 1.0, 0.3333, 0.3679], ["H", 0.3333, 1.0, 0.3459], ["H", 0.1667, 0.1667, 0.3459], ["H", 0.3333, 0.5, 0.3459], ["H", 0.5, 0.8333, 0.3459], ["H", 0.6667, 0.6667, 0.3459], ["H", 0.6667, 0.1667, 0.3459], ["H", 0.8333, 0.5, 0.3459], ["H", 0.0, 0.8333, 0.3459], ["H", 1.0, 0.3333, 0.3459], ["Ga", 0.9972, 0.5094, 0.9997], ["Ga", 0.1705, 0.8382, 0.0011], ["Ga", 0.0036, 0.0038, 0.9995], ["Ga", 0.1698, 0.3324, 0.9997], ["Ga", 0.3376, 0.6703, 0.9996], ["Ga", 0.3334, 0.1677, 0.9987], ["Ga", 0.5019, 0.5003, 0.0078], ["Ga", 0.6693, 0.8403, 0.9985], ["Ga", 0.5046, 0.0059, 0.9979], ["Ga", 0.6697, 0.3364, 0.999], ["Ga", 0.838, 0.6757, 0.0026], ["Ga", 0.8424, 0.1775, 0.9979], ["N", 0.17, 0.6701, 0.0137], ["N", 0.3388, 0.0057, 0.0134], ["N", 0.169, 0.1683, 0.0141], ["N", 0.3343, 0.5007, 0.014], ["N", 0.503, 0.8387, 0.0134], ["N", 0.5002, 0.3324, 0.0141], ["N", 0.6668, 0.6718, 0.0141], ["N", 0.8378, 0.0058, 0.0126], ["N", 0.6723, 0.1714, 0.0129], ["N", 0.8308, 0.5046, 0.0147], ["N", 0.0052, 0.8408, 0.0153], ["N", 0.0078, 0.3438, 0.013], ["Ga", 0.1668, 0.6669, 0.0558], ["Ga", 0.3348, 0.0009, 0.0556], ["Ga", 0.1669, 0.1664, 0.056], ["Ga", 0.3311, 0.5, 0.0567], ["Ga", 0.5005, 0.8349, 0.0554], ["Ga", 0.4999, 0.3307, 0.0567], ["Ga", 0.6683, 0.6694, 0.0569], ["Ga", 0.8343, 0.0014, 0.0552], ["Ga", 0.6674, 0.1666, 0.0551], ["Ga", 0.8329, 0.4999, 0.0563], ["Ga", 0.0016, 0.8353, 0.0567], ["Ga", 0.0006, 0.3346, 0.0554], ["N", 0.0, 0.5, 0.0699], ["N", 0.1667, 0.8333, 0.0699], ["N", 0.0, 0.0, 0.0699], ["N", 0.1667, 0.3333, 0.0699], ["N", 0.3333, 0.6667, 0.0699], ["N", 0.3333, 0.1667, 0.0699], ["N", 0.5, 0.5, 0.0699], ["N", 0.6667, 0.8333, 0.0699], ["N", 0.5, 0.0, 0.0699], ["N", 0.6667, 0.3333, 0.0699], ["N", 0.8333, 0.6667, 0.0699], ["N", 0.8333, 0.1667, 0.0699], ["Ga", 0.0, 0.5, 0.1122], ["Ga", 0.1667, 0.8333, 0.1122], ["Ga", 0.0, 0.0, 0.1122], ["Ga", 0.1667, 0.3333, 0.1122], ["Ga", 0.3333, 0.6667, 0.1122], ["Ga", 0.3333, 0.1667, 0.1122], ["Ga", 0.5, 0.5, 0.1122], ["Ga", 0.6667, 0.8333, 0.1122], ["Ga", 0.5, 0.0, 0.1122], ["Ga", 0.6667, 0.3333, 0.1122], ["Ga", 0.8333, 0.6667, 0.1122], ["Ga", 0.8333, 0.1667, 0.1122], ["N", 0.1667, 0.6667, 0.1261], ["N", 0.3333, 1.0, 0.1261], ["N", 0.1667, 0.1667, 0.1261], ["N", 0.3333, 0.5, 0.1261], ["N", 0.5, 0.8333, 0.1261], ["N", 0.5, 0.3333, 0.1261], ["N", 0.6667, 0.6667, 0.1261], ["N", 0.8333, 1.0, 0.1261], ["N", 0.6667, 0.1667, 0.1261], ["N", 0.8333, 0.5, 0.1261], ["N", 0.0, 0.8333, 0.1261], ["N", 1.0, 0.3333, 0.1261], ["Ga", 0.1667, 0.6667, 0.1684], ["Ga", 0.3333, 1.0, 0.1684], ["Ga", 0.1667, 0.1667, 0.1684], ["Ga", 0.3333, 0.5, 0.1684], ["Ga", 0.5, 0.8333, 0.1684], ["Ga", 0.5, 0.3333, 0.1684], ["Ga", 0.6667, 0.6667, 0.1684], ["Ga", 0.8333, 1.0, 0.1684], ["Ga", 0.6667, 0.1667, 0.1684], ["Ga", 0.8333, 0.5, 0.1684], ["Ga", 0.0, 0.8333, 0.1684], ["Ga", 1.0, 0.3333, 0.1684], ["N", 0.0, 0.5, 0.1822], ["N", 0.1667, 0.8333, 0.1822], ["N", 0.0, 0.0, 0.1822], ["N", 0.1667, 0.3333, 0.1822], ["N", 0.3333, 0.6667, 0.1822], ["N", 0.3333, 0.1667, 0.1822], ["N", 0.5, 0.5, 0.1822], ["N", 0.6667, 0.8333, 0.1822], ["N", 0.5, 0.0, 0.1822], ["N", 0.6667, 0.3333, 0.1822], ["N", 0.8333, 0.6667, 0.1822], ["N", 0.8333, 0.1667, 0.1822], ["Ga", 0.0, 0.5, 0.2245], ["Ga", 0.1667, 0.8333, 0.2245], ["Ga", 0.0, 0.0, 0.2245], ["Ga", 0.1667, 0.3333, 0.2245], ["Ga", 0.3333, 0.6667, 0.2245], ["Ga", 0.3333, 0.1667, 0.2245], ["Ga", 0.5, 0.5, 0.2245], ["Ga", 0.6667, 0.8333, 0.2245], ["Ga", 0.5, 0.0, 0.2245], ["Ga", 0.6667, 0.3333, 0.2245], ["Ga", 0.8333, 0.6667, 0.2245], ["Ga", 0.8333, 0.1667, 0.2245], ["N", 0.1667, 0.6667, 0.2383], ["N", 0.3333, 1.0, 0.2383], ["N", 0.1667, 0.1667, 0.2383], ["N", 0.3333, 0.5, 0.2383], ["N", 0.5, 0.8333, 0.2383], ["N", 0.5, 0.3333, 0.2383], ["N", 0.6667, 0.6667, 0.2383], ["N", 0.8333, 1.0, 0.2383], ["N", 0.6667, 0.1667, 0.2383], ["N", 0.8333, 0.5, 0.2383], ["N", 0.0, 0.8333, 0.2383], ["N", 1.0, 0.3333, 0.2383], ["H", 0.3333, 1.0, 0.2603], ["H", 0.1667, 0.1667, 0.2603], ["H", 0.3333, 0.5, 0.2603], ["H", 0.5, 0.8333, 0.2603], ["H", 0.6667, 0.6667, 0.2603], ["H", 0.6667, 0.1667, 0.2603], ["H", 0.8333, 0.5, 0.2603], ["H", 0.0, 0.8333, 0.2603], ["H", 1.0, 0.3333, 0.2603], ["O", 0.2548, 0.9199, 0.7899], ["Y", 0.3739, 0.3344, 0.6674], ["Y", 0.5826, 0.4896, 0.8739], ["Y", 0.8016, 0.3263, 0.869], ["Y", 0.4561, 0.765, 0.6765], ["O", 0.5512, 0.0101, 0.781], ["O", 0.4502, 0.2054, 0.8043], ["O", 0.9171, 0.2657, 0.8394], ["Y", 0.2504, 0.0621, 0.8704], ["O", 0.1674, 0.6469, 0.7793], ["O", 0.1647, 0.3235, 0.6489], ["Y", 0.8441, 0.7815, 0.7402], ["O", 0.8535, 0.7145, 0.964], ["O", 0.511, 0.842, 0.9097], ["Y", 0.6591, 0.9577, 0.7474], ["Al", 0.1404, 0.7803, 0.7673], ["Y", 0.9153, 0.7062, 0.8692], ["O", 0.5714, 0.4292, 0.6945], ["O", 0.8299, 0.1461, 0.7691], ["Y", 0.3059, 0.813, 0.9323], ["O", 0.7418, 0.3106, 0.7061], ["O", 0.1584, 0.8383, 0.9617], ["O", 0.8694, 0.2014, 0.959], ["O", 0.049, 0.5984, 0.8571], ["O", 0.8466, 0.6603, 0.702], ["Al", 0.3294, 0.0014, 0.6538], ["O", 0.4988, 0.9382, 0.7099], ["O", 0.9688, 0.5148, 0.9607], ["O", 0.4793, 0.5218, 0.835], ["O", 0.2153, 0.2368, 0.7033], ["O", 0.3502, 0.9934, 0.9057], ["Y", 0.7919, 0.5418, 0.7955], ["O", 0.0934, 0.3898, 0.7149], ["Y", 0.2035, 0.0707, 0.7312], ["O", 0.5044, 0.0141, 0.958], ["O", 0.9699, 0.7461, 0.7749], ["O", 0.7676, 0.8707, 0.7772], ["O", 0.9844, 0.3587, 0.8959], ["Y", 0.787, 0.5348, 0.9357], ["O", 0.8057, 0.0994, 0.7094], ["Y", 0.5185, 0.676, 0.932], ["O", 0.3454, 0.6568, 0.9605], ["Y", 0.6684, 0.1256, 0.6767], ["Al", 0.3166, 0.5116, 0.8353], ["Al", 0.5203, 0.5976, 0.7474], ["O", 0.783, 0.3978, 0.7629], ["O", 0.83, 0.6651, 0.6465], ["O", 0.6529, 0.3448, 0.9601], ["O", 0.2433, 0.4404, 0.8007], ["Y", 0.9954, 0.9348, 0.8084], ["O", 0.0346, 0.0069, 0.9588], ["O", 0.6277, 0.8907, 0.844], ["Y", 0.7642, 0.0964, 0.8134], ["Y", 0.715, 0.0357, 0.9319], ["O", 0.4659, 0.6861, 0.7712], ["O", 0.643, 0.8142, 0.6502], ["O", 0.3262, 0.1763, 0.9588], ["Al", 0.3153, 0.8791, 0.7099], ["O", 0.3433, 0.1566, 0.6417], ["O", 0.9845, 0.7727, 0.9127], ["O", 0.6503, 0.5638, 0.7627], ["O", 0.3489, 0.6797, 0.8242], ["Y", 0.2838, 0.2654, 0.7962], ["Y", 0.9861, 0.1293, 0.6799], ["Al", 0.7646, 0.9023, 0.8668], ["Y", 0.89, 0.3031, 0.7388], ["O", 0.1805, 0.1675, 0.8362], ["O", 0.6251, 0.7313, 0.7209], ["O", 0.248, 0.7185, 0.693], ["O", 0.4766, 0.98, 0.6474], ["O", 0.9822, 0.5008, 0.6477], ["O", 0.1728, 0.3122, 0.9595], ["Y", 0.6194, 0.7326, 0.8127], ["Y", 0.6027, 0.3548, 0.7362], ["O", 0.7786, 0.4956, 0.8902], ["O", 0.8243, 0.0342, 0.8928], ["O", 0.3722, 0.4248, 0.7472], ["O", 0.9971, 0.9867, 0.6484], ["O", 0.6371, 0.1562, 0.8414], ["Y", 0.0342, 0.2006, 0.8667], ["Y", 0.7965, 0.4678, 0.6719], ["O", 0.1657, 0.1571, 0.9048], ["O", 0.4674, 0.2542, 0.8688], ["O", 0.8055, 0.713, 0.8227], ["O", 0.0843, 0.8732, 0.8449], ["Al", 0.4262, 0.0629, 0.7814], ["O", 0.3188, 0.6477, 0.6425], ["Y", 0.6562, 0.6461, 0.6763], ["O", 0.84, 0.1555, 0.6491], ["Al", 0.2579, 0.4009, 0.7186], ["O", 0.358, 0.9612, 0.8482], ["O", 0.2913, 0.004, 0.6903], ["O", 0.6598, 0.2931, 0.6464], ["Al", 0.1748, 0.1664, 0.9426], ["O", 0.695, 0.4189, 0.8352], ["Al", 0.1183, 0.5193, 0.8795], ["Y", 0.0167, 0.83, 0.6737], ["O", 0.5679, 0.5116, 0.9214], ["O", 0.1266, 0.0911, 0.7731], ["O", 0.9891, 0.9522, 0.7096], ["Al", 0.2991, 0.6115, 0.7877], ["O", 0.667, 0.8421, 0.9591], ["O", 0.1838, 0.8535, 0.7339], ["O", 0.8922, 0.9996, 0.8394], ["O", 0.2132, 0.4445, 0.8651], ["Al", 0.0114, 0.8412, 0.9469], ["Y", 0.061, 0.4112, 0.9395], ["Y", 0.524, 0.9828, 0.8734], ["O", 0.1964, 0.6086, 0.9111], ["Al", 0.5472, 0.2471, 0.8358], ["O", 0.177, 0.8523, 0.6425], ["Y", 0.156, 0.5113, 0.6712], ["Y", 0.4961, 0.1818, 0.9302], ["O", 0.5168, 0.5083, 0.6427], ["Y", 0.2126, 0.7789, 0.8288], ["O", 0.3652, 0.5304, 0.6928], ["O", 0.7222, 0.7333, 0.8775], ["O", 0.6563, 0.1668, 0.9036], ["O", 0.4218, 0.1497, 0.7486]]}, "definitions": "The barrier for holes is the channel's valence edge less the insulator's, and that for electrons is the insulator's conduction edge less the channel's. By our own rule, the glass's valence edge passes over one filled level for every 20 anions, which in oxides usually puts it 0.2 to 0.7 eV under the highest, and with nitrogen can put it further. Its conduction edge passes over up to as many empty levels that are spread over fewer than ten atoms.", "run_times": ["r²SCAN and HSE06 on the channel's crystal (4 atoms): 11 s on 16 vCPUs (Intel Xeon).", "melt, quench and vibrations of the glass with PET-MAD, 6 runs (100 atoms): 963 to 3,438 s each on 4 vCPUs (AMD EPYC, Intel Xeon).", "r²SCAN relaxation of the glass in the DFT code, 6 runs (100 atoms): 77 to 180 s each on 16 vCPUs (AMD EPYC, Intel Xeon).", "levels of the glass in the DFT code, once with HSE06 and twice with dielectric-dependent PBE0, 6 runs (100 atoms): 174 to 291 s each on 16 vCPUs (AMD EPYC, Intel Xeon).", "melt and quench of the insulator on the channel with PET-MAD, 10 runs (287 atoms): 664 to 2,624 s each on 16 vCPUs (AMD EPYC, Intel Xeon).", "r²SCAN relaxation of the stack in the DFT code, 10 runs (377 atoms): 373 to 701 s each on 16 vCPUs (AMD EPYC, Intel Xeon)."]}